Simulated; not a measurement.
{"material": "Ni on c-BN(001)", "family": "contacts to nitride semiconductors", "design": {"semiconductor": "c-BN", "face": "(001)", "contact": "Ni"}, "name": "Ni on c-BN(001)", "semiconductor": "c-BN", "semiconductor_face": "(001)", "contact": "Ni", "contact_structure": "fcc", "contact_space_group": "Fm-3m", "spin": "collinear, started from parallel moments", "terminating_element": null, "segregated_element": null, "method": "Periodic cells of alternating semiconductor and contact, each with two interfaces and its own orientation of the contact, which takes the strain. The learned potential PET-MAD chose each cell's endings and arrangement. Our DFT code then relaxed all but the semiconductor's middle in r²SCAN (PAW, 480 eV). A barrier joins r²SCAN's Fermi level to the bulk's HSE06 band edges through the electrostatic potential in that middle, with spin–orbit coupling in the valence edge. It and the interface energy are means of the cell's two interfaces. The interface energy is against the bulk semiconductor and the strained contact, whose strain energy is r²SCAN's, at the chemical potentials given, which are in the middle of any range that is left free, and against the pure element for any added atoms. What any stress in that crystal adds to their difference is taken out. The comparison with measurements doesn't test that strain energy. The interface energy with no reservoir has each cell at the potentials that favour it least, of those that the two crystals allow. A relaxation has settled once its forces are under 0.12 eV/Å and the next step promises under 0.03 eV, or once they are under 0.35 eV/Å and two steps have gained under 0.03 eV.", "check_against_measurements": {"summary": "This method failed its comparison with measurements on such contacts. Against published electron barriers of 13 contacts on GaN and AlN, it was 1.16 eV off (root mean square), though studies of n-type and p-type layers differ by more than that among themselves. Within one study, the difference between two contacts was 1.00 eV off, which is worse than the 0.42 eV of predicting none. AlGaN₂, BN, most compounds and interface energies are unchecked. That comparison came before the search was made to favour stoichiometric faces, and a rerun of most of its cases was still worse than predicting none. The calculated gaps of GaN and AlN are 3.15 and 5.61 eV, against a measured 3.43 (Liu et al., MRS Proceedings) and 6.02 (Physical Review B 82, 075208, 2010). So these values are this method's, and aren't known to be a real contact's.", "properties": {}}, "notes": ["every interface is clean and at 0 K; the search lets the outer 3 to 4 Å of each crystal mix, which for a reactive metal can take up most or all of the contact, as that may be only 11 Å thick", "the search is short and can miss the lowest arrangement, and the barriers have no image lowering or band bending", "the k-mesh is shifted to leave out the zone's centre, so states at a band's very edge aren't sampled; a negative barrier means that the Fermi level lies in the band, and its size is rough", "VASP supplied the band edges' small steps from the k-mesh to the true extrema, and the spin–orbit shift", "in choosing the cells, any more or less N than a stoichiometric face has was priced at whichever end of the semiconductor's range of chemical potentials favours it least"], "electron_barrier_eV": 3.64, "hole_barrier_eV": 2.14, "hse06_band_gap_eV": 5.78, "interface_energy_J_per_m2": 4.29, "interface_energy_with_no_reservoir_J_per_m2": 4.29, "values_are": "means over the cells", "cells_without_a_result": 0, "barrier_standard_error_eV": 0.19, "barrier_standard_error_is": "from the 0.27 eV by which such a contact's cells usually scatter", "chemical_potentials_against_the_elements_eV": {"B": -1.32, "N": -1.32, "Ni": 0.0}, "cells": [{"contact_face": "(110)", "contact_strains_percent": [3.9, -2.0], "area_angstrom2": 52.2, "formula": "B73N73Ni63", "electron_barrier_eV": 3.62, "hole_barrier_eV": 2.16, "interface_energy_J_per_m2": 4.42, "rough_electron_barriers_at_the_semiconductors_upper_and_lower_faces_from_the_field_in_its_middle_eV": [3.74, 3.5], "k_mesh": [4, 4, 1], "largest_force_eV_per_angstrom": 0.318, "relaxation_settled": true, "thickest_mixed_layer_angstrom": 0.7, "contact_atoms": 63, "contact_atoms_over_3.6_angstrom_from_the_semiconductors": 35, "structure_from_the_learned_potential": {"lattice_angstrom": [[5.11, 5.11, 0.0], [-5.11, 5.11, 0.0], [1.19, -1.224, 29.713]], "species": ["Ni", "Ni", "Ni", "Ni", "Ni", "Ni", "Ni", "Ni", "Ni", "Ni", "Ni", "Ni", "N", "Ni", "Ni", "Ni", "B", "B", "B", "B", "B", "N", "N", "N", "N", "N", "N", "N", "N", "B", "B", "B", "B", "B", "B", "B", "B", "N", "N", "N", "N", "N", "N", "N", "N", "B", "B", "B", "B", "B", "B", "B", "B", "N", "N", "N", "N", "N", "N", "N", "N", "B", "B", "B", "B", "B", "B", "B", "B", "N", "N", "N", "N", "N", "N", "N", "N", "B", "B", "B", "B", "B", "B", "B", "B", "N", "N", "N", "N", "N", "N", "N", "N", "B", "B", "B", "B", "B", "B", "B", "B", "N", "N", "N", "N", "N", "N", "N", "N", "B", "B", "B", "B", "B", "B", "B", "B", "N", "N", "N", "N", "N", "N", "N", "N", "B", "B", "B", "B", "B", "B", "B", "B", "N", "N", "N", "N", "N", "N", "N", "N", "B", "B", "B", "B", "B", "B", "B", "B", "N", "N", "N", "N", "N", "N", "N", "N", "B", "B", "B", "B", "Ni", "Ni", "Ni", "Ni", "Ni", "Ni", "Ni", "Ni", "Ni", "Ni", "Ni", "Ni", "Ni", "Ni", "Ni", "Ni", "Ni", "Ni", "Ni", "Ni", "Ni", "Ni", "Ni", "Ni", "Ni", "Ni", "Ni", "Ni", "Ni", "Ni", "Ni", "Ni", "Ni", "Ni", "Ni", "Ni", "Ni", "Ni", "Ni", "Ni", "Ni", "Ni", "Ni", "Ni", "Ni", "Ni", "Ni", "Ni"], "cartesian_positions_angstrom": [[3.327, 4.357, -11.934], [-0.069, 7.676, -11.939], [-0.91, 3.498, -11.976], [1.635, 6.045, -11.97], [0.759, 1.722, -11.94], [-2.669, 5.131, -11.879], [-1.329, 1.454, -10.8], [-2.187, 7.13, -10.767], [-0.479, 5.595, -10.763], [-3.082, 3.102, -10.747], [1.232, 3.876, -10.739], [0.184, 9.651, -10.584], [3.053, 3.752, -10.229], [1.456, 6.348, -9.48], [0.961, 1.314, -9.457], [-1.01, 3.742, -9.466], [-1.256, 6.382, -9.027], [3.834, 3.86, -9.009], [1.241, 8.947, -8.982], [-1.227, 1.281, -8.901], [1.025, 3.838, -8.823], [-1.236, 7.674, -8.181], [-1.273, 5.17, -8.16], [-3.844, 5.07, -8.133], [1.287, 7.708, -8.138], [3.828, 5.089, -8.118], [1.266, 5.073, -8.069], [1.257, 2.604, -8.072], [-1.266, 2.48, -8.052], [-2.549, 5.112, -7.268], [2.545, 2.551, -7.233], [0.022, 7.661, -7.234], [-2.558, 2.562, -7.228], [-0.02, 5.141, -7.216], [2.537, 5.097, -7.198], [-5.094, 5.099, -7.2], [-0.006, 2.545, -7.176], [-2.547, 6.387, -6.345], [-2.544, 3.841, -6.329], [0.001, 6.407, -6.32], [2.541, 6.381, -6.316], [-0.001, 8.93, -6.317], [2.567, 3.818, -6.317], [0.011, 1.263, -6.298], [-0.015, 3.844, -6.304], [-1.279, 6.39, -5.422], [1.276, 6.389, -5.415], [-3.822, 3.834, -5.429], [-1.277, 8.939, -5.411], [-1.279, 3.839, -5.415], [-3.816, 6.379, -5.421], [3.827, 6.382, -5.42], [1.278, 3.827, -5.418], [-1.28, 7.662, -4.508], [1.279, 2.547, -4.52], [1.275, 7.669, -4.518], [1.275, 5.106, -4.518], [3.832, 5.112, -4.513], [-3.828, 5.105, -4.516], [-1.278, 5.113, -4.513], [-1.282, 2.55, -4.513], [5.111, 5.109, -3.613], [0.004, 2.554, -3.616], [-2.559, 2.556, -3.614], [-2.551, 5.112, -3.615], [2.55, 2.555, -3.611], [2.554, 5.108, -3.615], [-0.001, 5.113, -3.614], [0.003, 7.665, -3.61], [0.0, 1.278, -2.71], [0.0, 3.832, -2.71], [-2.555, 3.832, -2.71], [-2.555, 6.387, -2.71], [2.555, 3.832, -2.71], [2.555, 6.387, -2.71], [0.0, 6.387, -2.71], [0.0, 8.942, -2.71], [-3.832, 3.832, -1.807], [1.278, 1.278, -1.807], [3.832, 6.387, -1.807], [-1.278, 3.832, -1.807], [-1.278, 6.387, -1.807], [3.832, 3.832, -1.807], [1.278, 3.832, -1.807], [1.278, 6.387, -1.807], [-3.832, 5.11, -0.903], [1.278, 2.555, -0.903], [-1.278, 2.555, -0.903], [-1.278, 5.11, -0.903], [-1.278, 7.665, -0.903], [3.832, 5.11, -0.903], [1.278, 5.11, -0.903], [1.278, 7.665, -0.903], [-2.555, 2.555, 0.0], [-2.555, 5.11, 0.0], [5.11, 5.11, 0.0], [0.0, 2.555, 0.0], [0.0, 5.11, 0.0], [0.0, 7.665, 0.0], [2.555, 2.555, 0.0], [2.555, 5.11, 0.0], [-2.555, 3.832, 0.903], [-2.555, 6.387, 0.903], [0.0, 1.278, 0.903], [0.0, 3.832, 0.903], [0.0, 6.387, 0.903], [0.0, 8.942, 0.903], [2.555, 3.832, 0.903], [2.555, 6.387, 0.903], [3.832, 6.387, 1.807], [-1.278, 3.832, 1.807], [-3.832, 3.832, 1.807], [1.278, 1.278, 1.807], [1.278, 3.832, 1.807], [1.278, 6.387, 1.807], [-1.278, 6.387, 1.807], [3.832, 3.832, 1.807], [-1.278, 2.555, 2.71], [-1.278, 5.11, 2.71], [-3.832, 5.11, 2.71], [1.278, 2.555, 2.71], [1.278, 5.11, 2.71], [1.278, 7.665, 2.71], [-1.278, 7.665, 2.71], [3.832, 5.11, 2.71], [5.108, 5.111, 3.605], [-0.003, 2.558, 3.608], [2.562, 7.67, 3.613], [-2.55, 5.111, 3.608], [2.553, 2.546, 3.611], [2.556, 5.105, 3.604], [-0.0, 5.104, 3.609], [0.0, 7.662, 3.606], [-0.008, 8.943, 4.495], [2.551, 3.83, 4.502], [0.0, 1.284, 4.498], [2.56, 6.384, 4.497], [0.001, 6.378, 4.502], [-0.0, 3.831, 4.514], [-2.551, 6.368, 4.517], [-2.546, 3.846, 4.515], [3.817, 3.852, 5.388], [-3.825, 3.858, 5.409], [1.303, 6.38, 5.401], [-1.273, 6.347, 5.411], [1.266, 1.273, 5.425], [1.279, 3.828, 5.428], [3.826, 6.387, 5.434], [-1.268, 3.84, 5.47], [1.226, 7.678, 6.242], [-1.234, 2.547, 6.288], [-1.288, 7.653, 6.283], [1.341, 2.551, 6.3], [3.857, 5.097, 6.301], [1.246, 5.107, 6.302], [-3.905, 5.116, 6.322], [-1.221, 5.131, 6.39], [0.006, 7.656, 7.046], [5.074, 5.092, 7.142], [-2.561, 7.588, 7.149], [0.049, 5.128, 7.2], [-2.506, 2.777, 7.526], [-0.006, 2.504, 7.684], [2.543, 4.975, 7.721], [-2.647, 5.381, 7.752], [0.869, 6.612, 8.432], [-0.794, 8.606, 8.506], [2.16, 2.575, 9.066], [0.061, 0.435, 9.065], [0.535, 4.418, 9.143], [-1.131, 6.143, 9.396], [1.447, 8.719, 9.43], [3.251, 6.889, 9.438], [2.813, 4.7, 10.294], [-1.493, 3.968, 10.452], [0.229, 2.333, 10.454], [-3.155, 5.687, 10.51], [1.14, 6.463, 10.687], [-0.579, 8.148, 10.696], [4.922, 5.236, 11.602], [2.368, 2.667, 11.649], [3.247, 6.932, 11.766], [0.672, 4.361, 11.681], [1.543, 8.646, 11.806], [-1.043, 6.043, 11.792], [2.802, 4.788, 12.823], [0.258, 2.243, 12.881], [1.098, 6.496, 13.017], [-1.446, 3.944, 12.951], [-0.604, 8.203, 12.996], [-3.17, 5.653, 12.93], [0.677, 4.365, 14.121], [3.234, 6.923, 14.142], [-1.037, 6.065, 14.177], [1.532, 8.635, 14.196], [2.38, 2.669, 14.093], [4.925, 5.223, 14.068], [-1.457, 3.933, 15.384], [1.1, 6.498, 15.385], [-3.162, 5.644, 15.345], [-0.596, 8.204, 15.382], [0.254, 2.238, 15.305], [2.808, 4.787, 15.293], [1.538, 8.618, 16.618], [-1.044, 6.058, 16.55], [4.947, 5.229, 16.49], [2.375, 2.663, 16.506], [3.241, 6.911, 16.542], [0.673, 4.366, 16.533]]}, "structure_relaxed_in_r2scan": {"lattice_angstrom": [[5.11, 5.11, 0.0], [-5.11, 5.11, 0.0], [1.173, -1.214, 29.785]], "species": ["Ni", "Ni", "Ni", "Ni", "Ni", "Ni", "Ni", "Ni", "Ni", "Ni", "Ni", "Ni", "N", "Ni", "Ni", "Ni", "B", "B", "B", "B", "B", "N", "N", "N", "N", "N", "N", "N", "N", "B", "B", "B", "B", "B", "B", "B", "B", "N", "N", "N", "N", "N", "N", "N", "N", "B", "B", "B", "B", "B", "B", "B", "B", "N", "N", "N", "N", "N", "N", "N", "N", "B", "B", "B", "B", "B", "B", "B", "B", "N", "N", "N", "N", "N", "N", "N", "N", "B", "B", "B", "B", "B", "B", "B", "B", "N", "N", "N", "N", "N", "N", "N", "N", "B", "B", "B", "B", "B", "B", "B", "B", "N", "N", "N", "N", "N", "N", "N", "N", "B", "B", "B", "B", "B", "B", "B", "B", "N", "N", "N", "N", "N", "N", "N", "N", "B", "B", "B", "B", "B", "B", "B", "B", "N", "N", "N", "N", "N", "N", "N", "N", "B", "B", "B", "B", "B", "B", "B", "B", "N", "N", "N", "N", "N", "N", "N", "N", "B", "B", "B", "B", "Ni", "Ni", "Ni", "Ni", "Ni", "Ni", "Ni", "Ni", "Ni", "Ni", "Ni", "Ni", "Ni", "Ni", "Ni", "Ni", "Ni", "Ni", "Ni", "Ni", "Ni", "Ni", "Ni", "Ni", "Ni", "Ni", "Ni", "Ni", "Ni", "Ni", "Ni", "Ni", "Ni", "Ni", "Ni", "Ni", "Ni", "Ni", "Ni", "Ni", "Ni", "Ni", "Ni", "Ni", "Ni", "Ni", "Ni", "Ni"], "cartesian_positions_angstrom": [[3.349, 4.364, -11.934], [-0.05, 7.682, -11.984], [-0.912, 3.483, -11.984], [1.636, 6.049, -11.965], [0.755, 1.721, -11.957], [-2.666, 5.135, -11.919], [-1.325, 1.444, -10.784], [-2.176, 7.157, -10.801], [-0.516, 5.587, -10.808], [-3.078, 3.086, -10.774], [1.228, 3.881, -10.73], [0.243, 9.66, -10.62], [3.047, 3.757, -10.213], [1.359, 6.358, -9.484], [1.03, 1.308, -9.473], [-1.045, 3.755, -9.466], [-1.224, 6.396, -9.025], [3.824, 3.857, -8.999], [1.253, 8.947, -8.974], [-1.201, 1.277, -8.895], [1.039, 3.835, -8.827], [-1.234, 7.683, -8.159], [-1.262, 5.191, -8.152], [-3.838, 5.063, -8.129], [1.297, 7.719, -8.13], [3.833, 5.09, -8.113], [1.265, 5.063, -8.079], [1.263, 2.608, -8.074], [-1.256, 2.472, -8.058], [-2.544, 5.121, -7.265], [2.546, 2.562, -7.227], [0.033, 7.658, -7.222], [-2.543, 2.563, -7.234], [-0.012, 5.13, -7.219], [2.532, 5.103, -7.201], [-5.089, 5.096, -7.202], [-0.003, 2.55, -7.178], [-2.55, 6.399, -6.33], [-2.545, 3.843, -6.322], [0.007, 6.392, -6.309], [2.55, 6.387, -6.315], [0.007, 8.932, -6.305], [2.565, 3.828, -6.302], [0.008, 1.264, -6.297], [-0.011, 3.843, -6.296], [-1.277, 6.391, -5.416], [1.287, 6.393, -5.411], [-3.819, 3.836, -5.412], [-1.27, 8.943, -5.407], [-1.279, 3.845, -5.41], [-3.824, 6.384, -5.411], [3.826, 6.384, -5.408], [1.274, 3.833, -5.403], [-1.275, 7.667, -4.518], [1.282, 2.551, -4.506], [1.28, 7.666, -4.51], [1.278, 5.117, -4.514], [3.834, 5.11, -4.505], [-3.823, 5.112, -4.513], [-1.276, 5.118, -4.507], [-1.276, 2.558, -4.514], [5.119, 5.109, -3.609], [-0.001, 2.555, -3.608], [-2.552, 2.556, -3.611], [-2.553, 5.111, -3.61], [2.563, 2.554, -3.609], [2.551, 5.109, -3.608], [0.004, 5.111, -3.609], [-0.001, 7.665, -3.609], [0.0, 1.278, -2.71], [0.0, 3.832, -2.71], [-2.555, 3.832, -2.71], [-2.555, 6.387, -2.71], [2.555, 3.832, -2.71], [2.555, 6.387, -2.71], [0.0, 6.387, -2.71], [0.0, 8.942, -2.71], [-3.832, 3.832, -1.807], [1.278, 1.278, -1.807], [3.832, 6.387, -1.807], [-1.278, 3.832, -1.807], [-1.278, 6.387, -1.807], [3.832, 3.832, -1.807], [1.278, 3.832, -1.807], [1.278, 6.387, -1.807], [-3.832, 5.11, -0.903], [1.278, 2.555, -0.903], [-1.278, 2.555, -0.903], [-1.278, 5.11, -0.903], [-1.278, 7.665, -0.903], [3.832, 5.11, -0.903], [1.278, 5.11, -0.903], [1.278, 7.665, -0.903], [-2.555, 2.555, 0.0], [-2.555, 5.11, 0.0], [5.11, 5.11, 0.0], [0.0, 2.555, 0.0], [0.0, 5.11, 0.0], [0.0, 7.665, 0.0], [2.555, 2.555, 0.0], [2.555, 5.11, 0.0], [-2.555, 3.832, 0.903], [-2.555, 6.387, 0.903], [0.0, 1.278, 0.903], [0.0, 3.832, 0.903], [0.0, 6.387, 0.903], [0.0, 8.942, 0.903], [2.555, 3.832, 0.903], [2.555, 6.387, 0.903], [3.832, 6.387, 1.807], [-1.278, 3.832, 1.807], [-3.832, 3.832, 1.807], [1.278, 1.278, 1.807], [1.278, 3.832, 1.807], [1.278, 6.387, 1.807], [-1.278, 6.387, 1.807], [3.832, 3.832, 1.807], [-1.278, 2.555, 2.71], [-1.278, 5.11, 2.71], [-3.832, 5.11, 2.71], [1.278, 2.555, 2.71], [1.278, 5.11, 2.71], [1.278, 7.665, 2.71], [-1.278, 7.665, 2.71], [3.832, 5.11, 2.71], [5.109, 5.12, 3.608], [-0.004, 2.561, 3.615], [2.562, 7.675, 3.621], [-2.552, 5.108, 3.615], [2.553, 2.554, 3.615], [2.557, 5.119, 3.607], [-0.001, 5.113, 3.614], [0.0, 7.667, 3.604], [-0.0, 8.949, 4.489], [2.558, 3.842, 4.498], [0.006, 1.289, 4.508], [2.556, 6.39, 4.508], [-0.005, 6.39, 4.505], [0.009, 3.839, 4.515], [-2.554, 6.374, 4.518], [-2.547, 3.851, 4.524], [3.826, 3.858, 5.377], [-3.825, 3.868, 5.406], [1.295, 6.384, 5.399], [-1.281, 6.352, 5.414], [1.27, 1.28, 5.432], [1.287, 3.835, 5.423], [3.827, 6.403, 5.436], [-1.263, 3.842, 5.462], [1.214, 7.687, 6.231], [-1.245, 2.562, 6.287], [-1.288, 7.666, 6.278], [1.332, 2.562, 6.303], [3.86, 5.103, 6.296], [1.242, 5.107, 6.295], [-3.897, 5.122, 6.323], [-1.226, 5.13, 6.389], [0.005, 7.649, 7.034], [5.077, 5.105, 7.128], [-2.565, 7.644, 7.149], [0.049, 5.148, 7.186], [-2.523, 2.763, 7.523], [-0.021, 2.529, 7.701], [2.544, 4.965, 7.704], [-2.639, 5.351, 7.755], [0.844, 6.613, 8.426], [-0.8, 8.593, 8.486], [2.162, 2.565, 9.083], [0.038, 0.43, 9.054], [0.548, 4.419, 9.168], [-1.131, 6.108, 9.41], [1.437, 8.714, 9.438], [3.216, 6.894, 9.443], [2.8, 4.707, 10.315], [-1.513, 3.961, 10.458], [0.215, 2.321, 10.458], [-3.172, 5.69, 10.505], [1.117, 6.46, 10.684], [-0.598, 8.14, 10.685], [4.915, 5.222, 11.649], [2.356, 2.66, 11.699], [3.241, 6.923, 11.774], [0.667, 4.352, 11.707], [1.522, 8.623, 11.806], [-1.049, 6.039, 11.797], [2.795, 4.782, 12.866], [0.251, 2.236, 12.911], [1.094, 6.486, 13.023], [-1.453, 3.936, 12.95], [-0.609, 8.203, 13.008], [-3.174, 5.631, 12.933], [0.672, 4.356, 14.154], [3.233, 6.917, 14.17], [-1.036, 6.065, 14.188], [1.522, 8.628, 14.196], [2.373, 2.661, 14.144], [4.92, 5.222, 14.12], [-1.474, 3.931, 15.404], [1.102, 6.501, 15.407], [-3.164, 5.644, 15.374], [-0.61, 8.203, 15.418], [0.244, 2.231, 15.364], [2.799, 4.787, 15.355], [1.527, 8.626, 16.629], [-1.048, 6.073, 16.577], [4.932, 5.229, 16.553], [2.368, 2.671, 16.568], [3.229, 6.909, 16.584], [0.656, 4.358, 16.574]]}}, {"contact_face": "(100)", "contact_strains_percent": [3.9, 3.9], "area_angstrom2": 26.1, "formula": "B36N36Ni32", "electron_barrier_eV": 3.67, "hole_barrier_eV": 2.11, "interface_energy_J_per_m2": 4.16, "k_mesh": [6, 6, 1], "largest_force_eV_per_angstrom": 0.112, "relaxation_settled": true, "thickest_mixed_layer_angstrom": 0.0, "contact_atoms": 32, "contact_atoms_over_3.6_angstrom_from_the_semiconductors": 20, "structure_from_the_learned_potential": {"lattice_angstrom": [[5.11, 0.0, 0.0], [0.0, 5.11, 0.0], [1.681, -1.681, 29.833]], "species": ["Ni", "Ni", "Ni", "Ni", "Ni", "Ni", "Ni", "Ni", "Ni", "Ni", "Ni", "Ni", "N", "N", "B", "B", "B", "B", "N", "N", "N", "N", "B", "B", "B", "B", "N", "N", "N", "N", "B", "B", "B", "B", "N", "N", "N", "N", "B", "B", "B", "B", "N", "N", "N", "N", "B", "B", "B", "B", "N", "N", "N", "N", "B", "B", "B", "B", "N", "N", "N", "N", "B", "B", "B", "B", "N", "N", "N", "N", "B", "B", "B", "B", "N", "N", "N", "N", "B", "B", "B", "B", "N", "N", "Ni", "Ni", "Ni", "Ni", "Ni", "Ni", "Ni", "Ni", "Ni", "Ni", "Ni", "Ni", "Ni", "Ni", "Ni", "Ni", "Ni", "Ni", "Ni", "Ni"], "cartesian_positions_angstrom": [[1.268, 1.672, -12.538], [3.836, 1.672, -12.54], [3.836, 4.238, -12.435], [1.27, 4.238, -12.434], [5.108, 2.86, -10.876], [2.553, 2.86, -10.884], [2.552, 0.506, -10.868], [5.107, 0.507, -10.859], [3.828, 4.223, -9.47], [1.279, 4.223, -9.47], [3.829, 1.972, -8.782], [1.274, 1.972, -8.783], [3.832, 0.196, -8.016], [1.277, 0.196, -8.016], [0.0, 0.053, -7.218], [2.555, 0.053, -7.218], [2.553, 2.508, -7.217], [-0.002, 2.508, -7.217], [5.108, 3.809, -6.369], [2.554, 3.809, -6.368], [2.555, 1.298, -6.254], [-0.0, 1.299, -6.255], [3.833, 3.821, -5.434], [1.277, 3.821, -5.434], [1.278, 1.29, -5.375], [3.834, 1.29, -5.375], [3.832, 5.099, -4.521], [1.277, 5.099, -4.521], [3.832, 2.566, -4.502], [1.277, 2.567, -4.502], [2.556, 2.562, -3.603], [2.556, -0.007, -3.612], [5.11, 2.562, -3.603], [5.11, -0.007, -3.612], [2.555, 3.832, -2.71], [2.555, 1.278, -2.71], [5.11, 3.832, -2.71], [5.11, 1.278, -2.71], [3.832, 1.278, -1.807], [3.832, 3.832, -1.807], [1.278, 1.278, -1.807], [1.278, 3.832, -1.807], [3.832, 2.555, -0.903], [3.832, 5.11, -0.903], [1.278, 2.555, -0.903], [1.278, 5.11, -0.903], [0.0, 0.0, 0.0], [0.0, 2.555, 0.0], [2.555, 0.0, 0.0], [2.555, 2.555, 0.0], [0.0, 1.278, 0.903], [0.0, 3.832, 0.903], [2.555, 1.278, 0.903], [2.555, 3.832, 0.903], [1.278, 3.832, 1.807], [1.278, 1.278, 1.807], [3.832, 3.832, 1.807], [3.832, 1.278, 1.807], [1.278, 5.11, 2.71], [1.278, 2.555, 2.71], [3.832, 5.11, 2.71], [3.832, 2.555, 2.71], [2.563, 2.555, 3.603], [2.563, 0.0, 3.603], [-0.007, 2.555, 3.613], [-0.007, 0.0, 3.613], [2.566, 1.278, 4.502], [2.566, 3.832, 4.502], [5.099, 3.832, 4.521], [5.099, 1.277, 4.521], [1.29, 1.276, 5.376], [1.29, 3.832, 5.376], [3.821, 1.277, 5.436], [3.82, 3.832, 5.436], [1.299, 2.554, 6.255], [1.299, -0.001, 6.255], [3.81, 2.555, 6.37], [3.809, 5.11, 6.37], [2.508, 2.555, 7.219], [2.507, 0.0, 7.219], [0.054, 2.554, 7.217], [0.054, -0.001, 7.218], [0.196, 3.831, 8.016], [0.196, 1.276, 8.016], [1.973, 1.275, 8.785], [1.973, 3.83, 8.785], [4.228, 3.828, 9.472], [4.228, 1.279, 9.472], [0.512, 5.107, 10.861], [0.511, 2.552, 10.87], [2.865, 5.108, 10.878], [2.864, 2.553, 10.885], [4.241, 3.836, 12.437], [4.241, 1.269, 12.436], [1.675, 3.837, 12.541], [1.675, 1.268, 12.54], [2.979, 5.108, 14.119], [2.979, 2.551, 14.092], [0.378, 5.108, 14.127], [0.378, 2.551, 14.1], [1.68, 3.804, 15.708], [1.68, 1.296, 15.717], [4.233, 3.804, 15.735], [4.233, 1.296, 15.743]]}, "structure_relaxed_in_r2scan": {"lattice_angstrom": [[5.11, 0.0, 0.0], [0.0, 5.11, 0.0], [1.685, -1.683, 30.153]], "species": ["Ni", "Ni", "Ni", "Ni", "Ni", "Ni", "Ni", "Ni", "Ni", "Ni", "Ni", "Ni", "N", "N", "B", "B", "B", "B", "N", "N", "N", "N", "B", "B", "B", "B", "N", "N", "N", "N", "B", "B", "B", "B", "N", "N", "N", "N", "B", "B", "B", "B", "N", "N", "N", "N", "B", "B", "B", "B", "N", "N", "N", "N", "B", "B", "B", "B", "N", "N", "N", "N", "B", "B", "B", "B", "N", "N", "N", "N", "B", "B", "B", "B", "N", "N", "N", "N", "B", "B", "B", "B", "N", "N", "Ni", "Ni", "Ni", "Ni", "Ni", "Ni", "Ni", "Ni", "Ni", "Ni", "Ni", "Ni", "Ni", "Ni", "Ni", "Ni", "Ni", "Ni", "Ni", "Ni"], "cartesian_positions_angstrom": [[1.267, 1.684, -12.627], [3.83, 1.683, -12.624], [3.83, 4.23, -12.545], [1.268, 4.23, -12.547], [5.103, 2.866, -10.927], [2.551, 2.862, -10.932], [2.549, 0.489, -10.962], [5.103, 0.491, -10.954], [3.824, 4.242, -9.5], [1.275, 4.244, -9.501], [3.828, 1.969, -8.815], [1.275, 1.97, -8.815], [3.837, 0.194, -8.034], [1.282, 0.194, -8.035], [0.004, 0.057, -7.23], [2.559, 0.055, -7.23], [2.552, 2.503, -7.213], [-0.006, 2.505, -7.214], [5.109, 3.814, -6.377], [2.558, 3.811, -6.376], [2.555, 1.294, -6.263], [0.002, 1.296, -6.263], [3.834, 3.819, -5.446], [1.278, 3.82, -5.448], [1.278, 1.287, -5.385], [3.834, 1.288, -5.386], [3.833, 5.098, -4.522], [1.277, 5.098, -4.521], [3.833, 2.565, -4.507], [1.279, 2.565, -4.506], [2.557, 2.562, -3.608], [2.555, -0.007, -3.614], [5.111, 2.562, -3.608], [5.111, -0.007, -3.613], [2.555, 3.832, -2.71], [2.555, 1.278, -2.71], [5.11, 3.832, -2.71], [5.11, 1.278, -2.71], [3.832, 1.278, -1.807], [3.832, 3.832, -1.807], [1.278, 1.278, -1.807], [1.278, 3.832, -1.807], [3.832, 2.555, -0.903], [3.832, 5.11, -0.903], [1.278, 2.555, -0.903], [1.278, 5.11, -0.903], [0.0, 0.0, 0.0], [0.0, 2.555, 0.0], [2.555, 0.0, 0.0], [2.555, 2.555, 0.0], [0.0, 1.278, 0.903], [0.0, 3.832, 0.903], [2.555, 1.278, 0.903], [2.555, 3.832, 0.903], [1.278, 3.832, 1.807], [1.278, 1.278, 1.807], [3.832, 3.832, 1.807], [3.832, 1.278, 1.807], [1.278, 5.11, 2.71], [1.278, 2.555, 2.71], [3.832, 5.11, 2.71], [3.832, 2.555, 2.71], [2.563, 2.554, 3.61], [2.562, -0.002, 3.61], [-0.008, 2.55, 3.614], [-0.008, -0.002, 3.614], [2.565, 1.276, 4.508], [2.565, 3.832, 4.508], [5.101, 3.829, 4.52], [5.101, 1.275, 4.522], [1.288, 1.276, 5.387], [1.288, 3.832, 5.387], [3.822, 1.274, 5.446], [3.821, 3.83, 5.446], [1.296, 2.554, 6.265], [1.295, -0.0, 6.265], [3.814, 2.552, 6.376], [3.813, 5.107, 6.377], [2.506, 2.558, 7.215], [2.504, -0.001, 7.216], [0.056, 2.554, 7.232], [0.055, 0.0, 7.231], [0.189, 3.833, 8.035], [0.189, 1.276, 8.037], [1.964, 1.28, 8.816], [1.963, 3.832, 8.815], [4.236, 3.829, 9.499], [4.238, 1.28, 9.5], [0.487, 5.109, 10.949], [0.486, 2.555, 10.958], [2.861, 5.109, 10.925], [2.858, 2.556, 10.93], [4.226, 3.836, 12.539], [4.226, 1.274, 12.542], [1.678, 3.836, 12.619], [1.679, 1.273, 12.622], [2.978, 5.108, 14.255], [2.978, 2.559, 14.235], [0.382, 5.108, 14.248], [0.382, 2.559, 14.228], [1.677, 3.813, 15.898], [1.678, 1.298, 15.89], [4.237, 3.813, 15.918], [4.238, 1.299, 15.911]]}}], "notes_on_the_results": {"notes": ["the learned potential has no spin; in r²SCAN the moments were started parallel, and some may have turned over; no other start was tried, though another order may lie lower, and the real crystal may be antiferromagnetic or nonmagnetic"]}, "run_times": ["structure search with the learned potential PET-MAD, 5 runs (104 to 213 atoms): 762 to 1,056 s each on 16 vCPUs (AMD EPYC, Intel Xeon).", "r²SCAN relaxation in our DFT code, 2 runs (104 to 209 atoms): 269 to 585 s each on 16 vCPUs (AMD EPYC).", "r²SCAN single point in our DFT code (209 atoms): 5,843 s on 16 vCPUs (AMD EPYC).", "r²SCAN single point in our DFT code (104 atoms): 356 s on 16 vCPUs (Intel Xeon).", "r²SCAN relaxation of the bulk contact, strained and unstrained, in our DFT code, 2 runs (1 atoms): 52 to 64 s each on 4 vCPUs (AMD EPYC)."]}